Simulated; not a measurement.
{"material": "amorphous SiO₂/largely crystalline HfO₂ with an oxide layer of 75% La and 25% Ac", "family": "dipole layers between amorphous silica and largely crystalline hafnia", "design": {"dopant": "Ac", "codopant": "La", "share": 75}, "added_cations_1e14_per_cm2": {"Ac": 1.81, "La": 5.44}, "method": "Learned potentials made this structure. NEP89 quenched the two films, and PET-MAD relaxed them, and then, with every mass set to 25 u, melted the middle of the stack at 5000 K, held it at 3200 K for 4.5 ps, cooled it to 1400 K in 9 ps and then to 100 K, and relaxed it. r²SCAN at 500 eV (PAW, Γ point, dipole correction) then relaxed it for up to 12 steps, towards 0.12 eV/Å. Atoms tagged 0 stayed where the potentials put them, and those tagged 2 moved as one body. The undoped stacks' and crystalline oxides' values were calculated beforehand in the DFT code, with the same PAW files. A threshold shift is the vacuum step of a blank, which is the same stack with a layer of HfO₂, less this stack's.", "check_against_measurements": "This method missed its check: for six elements, differences between mean shifts were 0.32 V off, where 0.25 was allowed and predicting no change gives 0.44. That supports a large change's direction, and not its size. The other quantities are unchecked. No measured shift was compared for Ac.", "limits": "There is no silicon channel, gate metal or fixed charge, and the layer was put at the interface by hand. The potentials have no explicit long-range electrostatics. PET-MAD's energies favour large dipoles more than r²SCAN's do, so it probably exaggerates differences between layers. The slab's free faces can set its gap. The melt's height is fixed by an assumed volume for each oxide, which the added thickness mostly repeats.", "note": "This is one small glass. Its step scatters from glass to glass by 0.6 to 1.2 V, depending on the layer, so only the mean of many is a prediction. A state's shares are as the DFT code divides it among the atoms, and another division would give other shares.", "zero_of_the_shifts": "The blank only adds HfO₂ to HfO₂, which should shift nothing, yet its vacuum step lies 0.26 ± 0.05 V from that of the stack with no layer, for an unknown cause. So the zero of these shifts is unsure by about that much, and those from the blank were mostly more negative than the measured ones.", "threshold_shift_of_all_cells_V": {"mean": -0.598, "standard_error": 0.068, "cells": 128, "mean_from_the_stack_with_no_layer": -0.333}, "r2SCAN": {"vacuum_step_hafnia_less_silica_eV": -0.978, "slab_gap_eV": 4.077, "highest_filled_state_shares": {"Si": 0.0, "O": 0.95, "Hf": 0.04, "La": 0.0, "Ac": 0.0}, "lowest_empty_state_shares": {"Si": 0.01, "O": 0.44, "Hf": 0.17, "La": 0.36, "Ac": 0.02}, "threshold_shift_V": -0.495, "largest_force_left_eV_per_angstrom": 0.379, "dopants": {"Ac": {"effective_coordination_number": 5.44, "oxygen_bond_angstrom": 2.505, "share_of_its_oxygens_on_Si": 0.58, "share_of_its_oxygens_on_Hf": 0.58}, "La": {"effective_coordination_number": 5.28, "oxygen_bond_angstrom": 2.417, "share_of_its_oxygens_on_Si": 0.16, "share_of_its_oxygens_on_Hf": 0.84}}, "Si_O_Si_bridges": 41, "oxygens_on_one_Si": 14, "O_O_bonds": 0}, "structure_from_the_learned_potentials": {"cell_angstrom": [10.5, 10.5, 30.0], "elements": "Si Si O O O O O Si O O Si O O O Si O O O Si O O Si Si O O O O Si O O O O Si O Si O Si O Si O O O O O Si O Si Si Si O O Si Si O O O O O O Si O O O O O Si O Si Si O Si O O O O Hf O Hf Hf Hf O O O O O O Hf Hf Hf O O O Hf Hf Hf O O O O O Hf O O O O Hf Hf O O Hf O Hf O O O Hf Hf O O O Hf Hf O O Hf O Hf Hf O Hf O Hf O O O O O O O O O O O O O La O Ac O O La O La O O O La O La Ac O O O La", "tags": "00011101010000001100100100011011000111101101111110000000010110110001011022212212211211211212211211212222111122221212121212111122212211111111222211111111111111111111", "positions_angstrom": [[7.484, 8.54, 6.394], [7.099, 0.85, 6.383], [1.597, 6.34, 6.052], [4.013, 4.014, 10.178], [3.996, 2.34, 13.503], [7.958, 10.118, 11.827], [4.735, 9.194, 9.061], [2.58, 7.256, 11.051], [6.748, 2.186, 5.516], [10.066, 8.7, 12.035], [2.865, 2.581, 6.519], [6.34, 3.605, 7.627], [8.898, 7.745, 6.441], [1.711, 3.65, 6.082], [1.023, 4.974, 6.693], [5.766, 0.5, 7.282], [5.324, 5.337, 12.357], [9.756, 2.583, 11.544], [5.43, 6.338, 6.158], [4.28, 2.982, 5.879], [7.12, 2.093, 11.459], [6.027, 9.98, 8.533], [9.657, 0.68, 8.213], [2.799, 0.161, 13.029], [5.428, 6.012, 7.773], [2.886, 7.628, 8.009], [1.308, 4.886, 8.295], [8.336, 2.63, 12.361], [1.348, 6.346, 10.546], [9.919, 5.189, 6.502], [6.569, 0.31, 9.768], [4.119, 1.785, 16.925], [6.574, 5.019, 8.41], [10.076, 2.051, 9.007], [5.82, 3.424, 6.086], [3.548, 1.586, 10.81], [6.699, 0.545, 11.34], [7.132, 2.516, 20.948], [3.768, 0.812, 18.198], [6.456, 7.503, 5.728], [3.989, 6.581, 10.591], [9.924, 4.658, 9.986], [7.07, 8.876, 7.942], [2.409, 7.369, 12.636], [4.863, 5.219, 10.829], [6.336, 5.12, 10.018], [2.392, 10.15, 14.544], [3.911, 1.15, 12.365], [9.043, 9.214, 10.844], [3.097, 2.569, 8.118], [2.08, 8.963, 5.923], [1.762, 10.338, 6.753], [2.645, 7.499, 6.404], [8.332, 1.097, 7.403], [2.472, 10.2, 8.197], [7.482, 9.965, 5.582], [10.321, 6.966, 8.452], [2.514, 8.719, 10.38], [4.007, 6.961, 5.715], [0.48, 5.77, 9.358], [3.778, 4.538, 15.906], [2.395, 1.121, 5.998], [9.501, 10.121, 9.509], [1.552, 3.098, 10.311], [0.201, 0.15, 7.082], [9.241, 6.435, 7.331], [7.943, 5.784, 8.022], [10.447, 3.073, 10.182], [3.154, 8.936, 8.931], [8.229, 7.924, 10.37], [3.048, 2.774, 9.775], [5.884, 4.93, 5.43], [5.696, 4.236, 22.554], [5.698, 7.737, 22.547], [8.223, 0.743, 22.748], [2.462, 7.502, 19.755], [8.22, 7.741, 22.745], [4.439, 0.736, 24.131], [0.626, 1.458, 17.189], [9.689, 4.239, 24.143], [2.969, 7.733, 22.738], [10.27, 5.384, 16.743], [9.437, 5.672, 20.551], [0.448, 0.749, 22.549], [9.754, 9.99, 17.09], [0.581, 7.724, 19.022], [4.44, 4.234, 24.136], [1.672, 5.145, 16.531], [9.96, 7.59, 20.598], [5.729, 2.488, 24.511], [10.211, 1.212, 19.007], [0.445, 4.237, 22.56], [9.689, 7.74, 24.132], [3.189, 2.676, 15.31], [0.474, 7.489, 13.644], [3.29, 2.482, 24.565], [2.076, 9.32, 20.811], [1.71, 6.149, 20.906], [0.481, 9.491, 24.494], [5.099, 7.06, 15.744], [1.857, 9.487, 23.026], [0.447, 7.735, 22.549], [2.973, 0.74, 22.74], [3.29, 9.484, 24.552], [3.69, 9.438, 15.195], [8.87, 10.069, 18.843], [6.081, 0.942, 20.41], [10.08, 5.836, 13.035], [8.539, 5.995, 24.564], [9.692, 0.741, 24.134], [5.7, 0.747, 22.552], [1.853, 2.487, 23.039], [6.26, 7.681, 17.958], [5.728, 9.488, 24.498], [6.928, 9.696, 15.768], [7.105, 5.989, 23.036], [1.038, 0.529, 20.398], [8.22, 4.24, 22.757], [6.714, 9.57, 20.847], [3.29, 5.99, 24.562], [5.291, 8.94, 16.42], [7.108, 9.491, 23.035], [6.442, 4.33, 18.837], [6.934, 6.134, 20.9], [6.309, 7.774, 20.037], [1.62, 2.364, 20.892], [4.438, 7.734, 24.126], [1.853, 5.984, 23.039], [8.542, 9.49, 24.563], [7.779, 4.367, 20.326], [0.479, 5.991, 24.51], [7.105, 2.491, 23.041], [9.02, 3.62, 19.004], [9.535, 2.141, 16.241], [1.734, 6.528, 15.044], [4.431, 9.838, 18.017], [4.434, 7.188, 19.738], [8.629, 1.875, 13.74], [2.16, 0.6, 18.498], [9.867, 9.74, 20.582], [8.541, 2.489, 24.57], [5.729, 5.988, 24.503], [0.481, 2.486, 24.513], [2.969, 4.236, 22.754], [4.423, 1.454, 19.548], [8.571, 6.895, 16.863], [7.266, 0.754, 18.767], [8.014, 6.27, 11.944], [2.566, 6.0, 18.168], [1.482, 3.229, 17.58], [0.72, 4.194, 19.832], [9.268, 7.73, 14.807], [7.57, 2.887, 17.352], [7.691, 4.844, 16.124], [8.007, 4.126, 12.797], [1.507, 3.695, 14.954], [3.914, 6.2, 14.097], [1.927, 0.968, 15.499], [4.923, 5.662, 17.737], [8.995, 10.2, 14.701], [1.007, 9.352, 14.452], [5.343, 0.346, 12.209], [8.376, 8.067, 19.288], [9.599, 4.077, 14.674]]}, "structure_after_r2SCAN": {"cell_angstrom": [10.5, 10.5, 30.0], "elements": "Si Si O O O O O Si O O Si O O O Si O O O Si O O Si Si O O O O Si O O O O Si O Si O Si O Si O O O O O Si O Si Si Si O O Si Si O O O O O O Si O O O O O Si O Si Si O Si O O O O Hf O Hf Hf Hf O O O O O O Hf Hf Hf O O O Hf Hf Hf O O O O O Hf O O O O Hf Hf O O Hf O Hf O O O Hf Hf O O O Hf Hf O O Hf O Hf Hf O Hf O Hf O O O O O O O O O O O O O La O Ac O O La O La O O O La O La Ac O O O La", "tags": "00011101010000001100100100011011000111101101111110000000010110110001011022212212211211211212211211212222111122221212121212111122212211111111222211111111111111111111", "positions_angstrom": [[7.484, 8.54, 6.394], [7.099, 0.85, 6.383], [1.597, 6.34, 6.052], [3.938, 4.049, 10.241], [4.298, 2.37, 13.21], [8.197, 10.405, 11.8], [4.735, 9.194, 9.061], [2.612, 7.226, 10.921], [6.748, 2.186, 5.516], [10.358, 9.084, 12.002], [2.865, 2.581, 6.519], [6.34, 3.605, 7.627], [8.898, 7.745, 6.441], [1.711, 3.65, 6.082], [1.023, 4.974, 6.693], [5.766, 0.5, 7.282], [5.282, 5.437, 12.349], [9.761, 2.591, 11.612], [5.43, 6.338, 6.158], [4.28, 2.982, 5.879], [7.104, 2.268, 11.351], [6.027, 9.98, 8.533], [9.657, 0.68, 8.213], [3.047, 0.144, 12.814], [5.428, 6.012, 7.773], [2.886, 7.628, 8.009], [1.308, 4.886, 8.295], [8.25, 2.912, 12.283], [1.368, 6.304, 10.521], [9.919, 5.189, 6.502], [6.692, 0.31, 9.71], [4.709, 1.958, 16.52], [6.574, 5.019, 8.41], [10.076, 2.051, 9.007], [5.82, 3.424, 6.086], [3.73, 1.531, 10.621], [6.866, 0.671, 11.249], [7.698, 2.74, 20.496], [4.347, 0.992, 17.788], [6.456, 7.503, 5.728], [4.031, 6.6, 10.477], [9.976, 4.583, 9.967], [7.07, 8.876, 7.942], [2.504, 7.448, 12.492], [4.889, 5.229, 10.803], [6.303, 5.066, 9.992], [2.777, 10.212, 14.368], [4.138, 1.14, 12.158], [9.17, 9.309, 10.896], [3.097, 2.569, 8.118], [2.08, 8.963, 5.923], [1.762, 10.338, 6.753], [2.645, 7.499, 6.404], [8.332, 1.097, 7.403], [2.472, 10.2, 8.197], [7.482, 9.965, 5.582], [10.321, 6.966, 8.452], [2.47, 8.714, 10.337], [4.007, 6.961, 5.715], [0.45, 5.739, 9.359], [4.281, 4.794, 15.552], [2.395, 1.121, 5.998], [9.516, 10.073, 9.451], [1.579, 2.955, 10.367], [0.201, 0.15, 7.082], [9.241, 6.435, 7.331], [7.943, 5.784, 8.022], [10.473, 3.033, 10.21], [3.154, 8.936, 8.931], [8.294, 7.987, 10.82], [3.076, 2.768, 9.76], [5.884, 4.93, 5.43], [6.344, 4.464, 22.083], [6.346, 7.964, 22.077], [8.872, 0.971, 22.277], [3.064, 7.717, 19.262], [8.869, 7.969, 22.274], [5.088, 0.964, 23.66], [1.151, 1.562, 16.831], [10.337, 4.467, 23.672], [3.618, 7.961, 22.268], [10.832, 5.426, 16.837], [9.984, 5.883, 20.011], [1.097, 0.977, 22.079], [10.246, 10.262, 16.786], [1.176, 7.96, 18.54], [5.089, 4.462, 23.666], [2.144, 5.28, 16.247], [10.612, 7.78, 20.156], [6.378, 2.716, 24.04], [10.797, 1.451, 18.691], [1.093, 4.464, 22.089], [10.338, 7.967, 23.661], [3.665, 2.897, 15.008], [0.677, 7.748, 13.477], [3.938, 2.71, 24.095], [2.721, 9.524, 20.361], [2.262, 6.398, 20.428], [1.129, 9.719, 24.023], [5.985, 7.353, 15.046], [2.506, 9.715, 22.556], [1.095, 7.963, 22.079], [3.622, 0.967, 22.27], [3.939, 9.712, 24.081], [4.052, 9.361, 14.924], [9.421, 10.334, 18.544], [6.646, 1.177, 19.951], [10.221, 6.123, 12.966], [9.188, 6.222, 24.094], [10.341, 0.968, 23.664], [6.348, 0.974, 22.081], [2.502, 2.714, 22.569], [6.88, 7.924, 17.477], [6.377, 9.715, 24.028], [7.281, 10.247, 15.342], [7.754, 6.217, 22.566], [1.676, 0.738, 19.979], [8.869, 4.468, 22.286], [7.362, 9.822, 20.372], [3.939, 6.217, 24.092], [5.899, 9.161, 16.002], [7.756, 9.719, 22.564], [7.002, 4.53, 18.291], [7.512, 6.353, 20.418], [6.906, 8.011, 19.61], [2.265, 2.585, 20.438], [5.086, 7.962, 23.656], [2.501, 6.212, 22.568], [9.19, 9.718, 24.092], [8.304, 4.559, 19.807], [1.128, 6.219, 24.04], [7.754, 2.718, 22.571], [9.518, 3.73, 18.548], [10.156, 2.306, 15.775], [1.885, 6.738, 14.896], [5.027, 10.021, 17.632], [5.046, 7.42, 19.256], [8.389, 2.303, 13.766], [2.741, 0.741, 18.077], [10.512, 9.91, 20.2], [9.19, 2.717, 24.1], [6.377, 6.216, 24.032], [1.13, 2.714, 24.043], [3.618, 4.463, 22.283], [4.964, 1.662, 19.138], [9.296, 7.071, 16.662], [7.84, 1.046, 18.328], [7.826, 6.688, 12.772], [3.188, 6.227, 17.732], [2.134, 3.305, 17.122], [1.218, 4.357, 19.369], [9.44, 8.066, 14.586], [8.114, 3.066, 16.742], [8.386, 5.101, 15.569], [8.169, 4.474, 12.445], [2.008, 3.934, 14.566], [4.129, 6.679, 13.955], [2.482, 1.117, 15.216], [5.535, 5.915, 17.276], [9.406, 10.586, 14.314], [1.35, 9.492, 14.405], [5.54, 0.291, 12.087], [8.967, 8.294, 18.899], [10.174, 4.204, 14.157]]}, "run_times": ["melt and quench of 2 cells with the learned potential PET-MAD, 64 runs (164 atoms): 1,995 to 6,386 s each on 4 vCPUs (AMD EPYC, Intel Xeon).", "r²SCAN relaxation, 128 runs (164 atoms): 280 to 3,078 s each on 16 vCPUs (AMD EPYC, Intel Xeon).", "HSE06 single point, 4 runs (164 atoms): 790 to 1,304 s each on 16 vCPUs (AMD EPYC, Intel Xeon)."]}